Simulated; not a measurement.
{"formula": "Sr3MnO5", "space_group": "I4/mcm", "property": "magnetic ground state among collinear orders", "method": {"name": "r²SCAN+U (U = 1.7 eV on Mn)", "program": "dft", "known_error": "On oxides and halides with a U in our tests, it told rightly whether a magnet has a net moment or is an antiferromagnet in 158 of 184, missed measured ordered moments by 0.3 μB on average, and gave an order to 10 of 11 that really have none. Its competing phases and elements may have used one too. Put on one zero, their energies agreed within 0.13 meV per atom in nine of ten, but about one magnetic run in fifty ended in another state."}, "notes": ["The moments are spins alone, and a site's is that within a sphere whose radius is about 0.4 of its atom's shortest bond.", "In our tests on oxides, the gap in r²SCAN with a U missed measured ones by 0.5 eV on average, and was about as often too wide as too narrow."], "caution": "Some of these results are doubtful; see the notes after them.", "structure": {"cell": {"a": 6.804, "c": 11.475}, "sites": [["Sr", "4a", 0, 0, 0.25], ["Sr", "8h", 0.1761, 0.6761, 0], ["Mn", "4b", 0, 0.5, 0.25], ["O", "4c", 0, 0, 0], ["O", "16l", 0.1366, 0.6366, 0.3527]], "relaxed_in": "r²SCAN+U (U = 1.7 eV on Mn)", "starting_structure": "a guess, made by putting other elements into a known structure and scaling its cell"}, "values": {"magnetic_order": "antiferromagnetic", "kind_of_order_is_decided_in_this_method": true, "net_moment_μB_per_formula_unit": 0.0, "site_moments_μB": {"Mn": [2.34, -2.34]}, "list_of_orders": [{"order": "the ground state's order (spins opposed in all of the Mn–Mn pairs at 4.81 Å and all at 5.74 Å)", "energy_meV_per_magnetic_atom": -6.5}, {"order": "spins opposed in half of the Mn–Mn pairs at 4.81 Å and all at 5.74 Å", "energy_meV_per_magnetic_atom": -6.3}, {"order": "spins opposed in none of the Mn–Mn pairs at 4.81 Å and all at 5.74 Å", "energy_meV_per_magnetic_atom": -5.7}, {"order": "spins opposed in half of the Mn–Mn pairs at 4.81 Å and half at 5.74 Å", "energy_meV_per_magnetic_atom": -3.1}, {"order": "parallel spins", "energy_meV_per_magnetic_atom": 0}]}, "ground_state": {"method": "r²SCAN+U", "program": "dft", "energy_above_hull_meV_per_atom": 130}, "notes_on_the_results": {"notes": ["By their coarse meshes of k-points, the list's energies can be several meV off.", "Spins are opposed in all of the Mn–Mn pairs at 4.81 Å and in all at 5.74 Å. The spins form alternating (101) layers, 2.9 Å apart.", "This is the lowest state found from eight collinear starts. The list's distances and energies, per Mn, are from rougher runs with fewer k-points, on the structure relaxed from parallel spins. With the full k-points, and relaxed only where that promised a gain, this state lies 6.4 meV per Mn below parallel spins. Relaxing this order promised next to no gain, so its structure is the one to which the parallel start relaxed. The list leaves out further states, from −0.2 up.", "The electrons with a U may settle in several states, and this is the lowest that a search found in this cell."]}}